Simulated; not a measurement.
{"formula": "La5InSi2", "space_group": "I4/mcm", "property": "electric field gradients and quadrupole couplings", "method": {"name": "r²SCAN", "program": "dft", "known_error": "These runs use the DFT code's usual PAW data, as the ground state did."}, "notes": ["The gradients are for atoms at rest. Vzz is the tensor's principal value of largest size. A coupling is the size of eQVzz/h, for the isotope's tabulated quadrupole moment Q (Stone, IAEA, INDC(NDS)-0833, 2021). A site's number counts its element's sites in the structure's order.", "Spin–orbit coupling is left out, which can move the gradients at and beside In. In our tests it moved some heavy elements' by next to nothing, and Bi's in Bi₂Se₃ by over half.", "The gradients are those of the magnetic state, whose order, uneven filling of the orbitals or slight distortion can give a site a gradient or an asymmetry that the structure's symmetry forbids. Where it makes a site's atoms differ, the largest is given. An NQR line leaves out the hyperfine field of that order, which would split it."], "caution": "Some of these results are doubtful; see the notes after them.", "structure": {"cell": {"a": 8.13, "c": 14.809}, "sites": [["La", "4c", 0, 0, 0], ["La", "16l", 0.1775, 0.6775, 0.1396], ["In", "4a", 0, 0, 0.25], ["Si", "8h", 0.3875, 0.8875, 0]], "relaxed_in": "r²SCAN", "starting_structure": "a calculated one from the Alexandria database"}, "values": {"sites": {"La1": {"Vzz_1e21_V_per_m2": 12.7, "asymmetry": 0.0, "isotope": "139La", "quadrupole_coupling_size_MHz": 63.4, "highest_NQR_line_MHz": 13.6}, "La2": {"Vzz_1e21_V_per_m2": 5.01, "asymmetry": 0.25, "isotope": "139La", "quadrupole_coupling_size_MHz": 24.9, "highest_NQR_line_MHz": 5.31}, "In": {"Vzz_1e21_V_per_m2": 2.48, "asymmetry": 0.0, "Vzz_axis": "along c (towards a neighbouring La)", "isotope": "115In", "quadrupole_coupling_size_MHz": 46.4, "highest_NQR_line_MHz": 7.73}, "Si": {"Vzz_1e21_V_per_m2": 3.09, "asymmetry": 0.12}}}, "ground_state": {"method": "r²SCAN", "program": "dft", "energy_above_hull_meV_per_atom": 0, "magnetic_order": "ferromagnetic", "kind_of_order_is_decided_in_this_method": false}, "notes_on_the_results": {"notes": ["At La1, La2 and Si, a coarser mesh of k-points may change the gradient by up to a quarter, or by 0.04 × 10²¹ V/m² where it is small.", "The remaining notes are on the crystal's structure and ground state.", "DFT often gives a metal weak moments that the real one lacks, so this one's may not be real."]}, "run_times": {"this_property": ["r²SCAN single point with electric field gradients (16 atoms, 432 k-points, spin-polarised): 16 min on 4 vCPUs (Intel Xeon).", "r²SCAN single point with electric field gradients on a coarser k-mesh as a check (16 atoms, 200 k-points, spin-polarised): 8.2 min on 4 vCPUs (Intel Xeon).", "Together these used 96 vCPU-minutes."]}}